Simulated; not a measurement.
{"formula": "Sr2SnS3F2", "space_group": "Pnma", "property": "infrared spectrum", "method": {"name": "r²SCAN, from the harmonic vibrations at Γ and the Born charges", "program": "dft", "known_error": "In our tests of r²SCAN on 200 measured infrared and Raman lines of 41 crystals, half of the frequencies were within 1.6% and nine in ten within 7%, soft ones worst, but no intensity was compared with a measurement."}, "notes": ["By symmetry, the optical modes are 13Ag + 11B1g + 13B2g + 11B3g, seen in Raman spectra alone; 12B1u + 10B2u + 12B3u, seen in infrared spectra alone; and 11Au, seen in neither.", "Only a few kinds of bond are examined in naming a mode's motion, so it may also stretch others.", "The lines are at their harmonic, transverse frequencies. Stability away from Γ wasn't calculated. Intensities are areas, averaged over directions and for a mole of the formula as it's written. A relative one has the largest as 100, and is null where symmetry forbids the line. Brackets give the direction of the field that is absorbed. Only the main shares of the kinetic energy are given.", "The values leave out spin–orbit coupling.", "The remaining notes are on the crystal's structure and ground state.", "The gap in r²SCAN is typically 20 to 30% too narrow, by our tests."], "structure": {"cell": {"a": 5.967, "b": 18.898, "c": 5.975}, "sites": [["Sr", "8d", 0.2469, 0.073, -0.0024], ["Sn", "4c", 0.343, 0.25, 0.5727], ["S", "4c", 0.2511, 0.25, -0.0238], ["S", "8d", 0.2571, 0.6326, -0.0137], ["F", "8d", 0.0008, 0.4997, 0.2525]], "relaxed_in": "r²SCAN", "starting_structure": "a measured one from the Crystallography Open Database"}, "values": {"infrared_active_lines": 34, "strongest_line_cm-1": 271, "its_intensity_km_per_mol": 644, "total_intensity_km_per_mol": 2414, "highest_polar_longitudinal_frequency_cm-1": 427, "lines": [{"frequency_cm-1": 44, "symmetry": "Au", "relative_intensity": null, "raman_active": false, "kinetic_energy": "Sr 72%"}, {"frequency_cm-1": 46, "symmetry": "B2u (∥ b)", "relative_intensity": 0, "raman_active": false, "kinetic_energy": "Sr 74%, F 15%"}, {"frequency_cm-1": 47, "symmetry": "Ag", "relative_intensity": null, "raman_active": true, "kinetic_energy": "Sn 68%, S 27%"}, {"frequency_cm-1": 48, "symmetry": "B2g", "relative_intensity": null, "raman_active": true, "kinetic_energy": "Sn 65%, S 29%"}, {"frequency_cm-1": 69, "symmetry": "B3u (∥ a)", "relative_intensity": 0, "raman_active": false, "kinetic_energy": "Sn 47%, Sr 35%"}, {"frequency_cm-1": 73, "symmetry": "B1u (∥ c)", "relative_intensity": 0, "raman_active": false, "kinetic_energy": "Sn 48%, Sr 36%"}, {"frequency_cm-1": 73, "symmetry": "B1g", "relative_intensity": null, "raman_active": true, "kinetic_energy": "Sn 52%, S 39%"}, {"frequency_cm-1": 84, "symmetry": "B3u (∥ a)", "relative_intensity": 0, "raman_active": false, "kinetic_energy": "Sr 77%, F 16%"}, {"frequency_cm-1": 87, "symmetry": "Ag", "relative_intensity": null, "raman_active": true, "kinetic_energy": "Sn 69%, S 25%"}, {"frequency_cm-1": 87, "symmetry": "B3g", "relative_intensity": null, "raman_active": true, "kinetic_energy": "Sn 41%, S 35%, Sr 23%"}, {"frequency_cm-1": 88, "symmetry": "Au", "relative_intensity": null, "raman_active": false, "kinetic_energy": "Sn 55%, S 32%"}, {"frequency_cm-1": 91, "symmetry": "B3u (∥ a)", "relative_intensity": 0, "raman_active": false, "kinetic_energy": "Sn 75%, S 21%"}, {"frequency_cm-1": 95, "symmetry": "B3g", "relative_intensity": null, "raman_active": true, "kinetic_energy": "Sr 53%, S 31%, Sn 16%"}, {"frequency_cm-1": 100, "symmetry": "B1g", "relative_intensity": null, "raman_active": true, "kinetic_energy": "Sr 76%, S 22%"}, {"frequency_cm-1": 101, "symmetry": "B2g", "relative_intensity": null, "raman_active": true, "kinetic_energy": "Sr 83%"}, {"frequency_cm-1": 101, "symmetry": "B2u (∥ b)", "relative_intensity": 17, "raman_active": false, "kinetic_energy": "Sr 46%, S 33%, Sn 19%"}, {"frequency_cm-1": 102, "symmetry": "Au", "relative_intensity": null, "raman_active": false, "kinetic_energy": "Sr 84%"}, {"frequency_cm-1": 103, "symmetry": "B1u (∥ c)", "relative_intensity": 1, "raman_active": false, "kinetic_energy": "Sr 88%"}, {"frequency_cm-1": 103, "symmetry": "B3g", "relative_intensity": null, "raman_active": true, "kinetic_energy": "Sr 86%"}, {"frequency_cm-1": 103, "symmetry": "Ag", "relative_intensity": null, "raman_active": true, "kinetic_energy": "Sr 72%"}, {"frequency_cm-1": 103, "symmetry": "B2g", "relative_intensity": null, "raman_active": true, "kinetic_energy": "Sr 71%, Sn 17%"}, {"frequency_cm-1": 109, "symmetry": "B1u (∥ c)", "relative_intensity": 0, "raman_active": false, "kinetic_energy": "Sr 54%, Sn 23%, S 22%"}, {"frequency_cm-1": 113, "symmetry": "B1g", "relative_intensity": null, "raman_active": true, "kinetic_energy": "Sr 89%"}, {"frequency_cm-1": 114, "symmetry": "Au", "relative_intensity": null, "raman_active": false, "kinetic_energy": "Sr 89%"}, {"frequency_cm-1": 115, "symmetry": "Ag", "relative_intensity": null, "raman_active": true, "kinetic_energy": "Sr 90%"}, {"frequency_cm-1": 118, "symmetry": "B2g", "relative_intensity": null, "raman_active": true, "kinetic_energy": "Sn 50%, S 30%, Sr 20%"}, {"frequency_cm-1": 120, "symmetry": "B1u (∥ c)", "relative_intensity": 0, "raman_active": false, "kinetic_energy": "Sr 48%, Sn 37%"}, {"frequency_cm-1": 127, "symmetry": "Au", "relative_intensity": null, "raman_active": false, "kinetic_energy": "S 84%"}, {"frequency_cm-1": 130, "symmetry": "B3g", "relative_intensity": null, "raman_active": true, "kinetic_energy": "S 75%, Sr 25%"}, {"frequency_cm-1": 137, "symmetry": "B2u (∥ b)", "relative_intensity": 1, "raman_active": false, "kinetic_energy": "S 79%"}, {"frequency_cm-1": 138, "symmetry": "B1g", "relative_intensity": null, "raman_active": true, "kinetic_energy": "S 77%, Sr 17%"}, {"frequency_cm-1": 153, "symmetry": "B3u (∥ a)", "relative_intensity": 0, "raman_active": false, "kinetic_energy": "Sr 60%, S 33%"}, {"frequency_cm-1": 155, "symmetry": "B2g", "relative_intensity": null, "raman_active": true, "kinetic_energy": "Sr 59%, S 32%"}, {"frequency_cm-1": 156, "symmetry": "B3g", "relative_intensity": null, "raman_active": true, "kinetic_energy": "Sr 67%, S 30%"}, {"frequency_cm-1": 156, "symmetry": "Ag", "relative_intensity": null, "raman_active": true, "kinetic_energy": "Sr 98%"}, {"frequency_cm-1": 159, "symmetry": "B2u (∥ b)", "relative_intensity": 0, "raman_active": false, "kinetic_energy": "Sr 71%, S 28%"}, {"frequency_cm-1": 160, "symmetry": "B1u (∥ c)", "relative_intensity": 23, "raman_active": false, "kinetic_energy": "S 84%"}, {"frequency_cm-1": 161, "symmetry": "B1g", "relative_intensity": null, "raman_active": true, "kinetic_energy": "Sr 88%"}, {"frequency_cm-1": 161, "symmetry": "B3u (∥ a)", "relative_intensity": 39, "raman_active": false, "kinetic_energy": "S 82%"}, {"frequency_cm-1": 163, "symmetry": "Ag", "relative_intensity": null, "raman_active": true, "kinetic_energy": "S 77%, Sr 17%"}, {"frequency_cm-1": 165, "symmetry": "Au", "relative_intensity": null, "raman_active": false, "kinetic_energy": "S 84%"}, {"frequency_cm-1": 165, "symmetry": "B2g", "relative_intensity": null, "raman_active": true, "kinetic_energy": "S 57%, Sr 38%"}, {"frequency_cm-1": 169, "symmetry": "B2u (∥ b)", "relative_intensity": 9, "raman_active": false, "kinetic_energy": "S 72%"}, {"frequency_cm-1": 169, "symmetry": "Ag", "relative_intensity": null, "raman_active": true, "kinetic_energy": "S 76%"}, {"frequency_cm-1": 170, "symmetry": "B3g", "relative_intensity": null, "raman_active": true, "kinetic_energy": "S 64%, Sr 30%"}, {"frequency_cm-1": 172, "symmetry": "B1g", "relative_intensity": null, "raman_active": true, "kinetic_energy": "S 83%"}, {"frequency_cm-1": 179, "symmetry": "B3u (∥ a)", "relative_intensity": 0, "raman_active": false, "kinetic_energy": "S 50%, Sr 38%"}, {"frequency_cm-1": 181, "symmetry": "B1u (∥ c)", "relative_intensity": 2, "raman_active": false, "kinetic_energy": "S 72%, Sn 19%"}, {"frequency_cm-1": 185, "symmetry": "B2u (∥ b)", "relative_intensity": 0, "raman_active": false, "kinetic_energy": "F 92%", "motion": "stretches Sr–F"}, {"frequency_cm-1": 186, "symmetry": "B3u (∥ a)", "relative_intensity": 0, "raman_active": false, "kinetic_energy": "F 93%", "motion": "stretches Sr–F"}, {"frequency_cm-1": 186, "symmetry": "B1g", "relative_intensity": null, "raman_active": true, "kinetic_energy": "F 97%", "motion": "stretches Sr–F"}, {"frequency_cm-1": 187, "symmetry": "Au", "relative_intensity": null, "raman_active": false, "kinetic_energy": "S 91%"}, {"frequency_cm-1": 187, "symmetry": "Ag", "relative_intensity": null, "raman_active": true, "kinetic_energy": "F 99%", "motion": "stretches Sr–F"}, {"frequency_cm-1": 188, "symmetry": "B2g", "relative_intensity": null, "raman_active": true, "kinetic_energy": "S 66%, Sr 20%"}, {"frequency_cm-1": 192, "symmetry": "B3g", "relative_intensity": null, "raman_active": true, "kinetic_energy": "S 85%"}, {"frequency_cm-1": 193, "symmetry": "B2u (∥ b)", "relative_intensity": 11, "raman_active": false, "kinetic_energy": "S 67%"}, {"frequency_cm-1": 196, "symmetry": "B1g", "relative_intensity": null, "raman_active": true, "kinetic_energy": "S 84%"}, {"frequency_cm-1": 209, "symmetry": "Au", "relative_intensity": null, "raman_active": false, "kinetic_energy": "F 81%, Sr 18%", "motion": "stretches Sr–F"}, {"frequency_cm-1": 209, "symmetry": "B1u (∥ c)", "relative_intensity": 52, "raman_active": false, "kinetic_energy": "F 80%, Sr 18%", "motion": "stretches Sr–F"}, {"frequency_cm-1": 210, "symmetry": "B2u (∥ b)", "relative_intensity": 0, "raman_active": false, "kinetic_energy": "F 82%, Sr 18%", "motion": "stretches Sr–F"}, {"frequency_cm-1": 210, "symmetry": "B3u (∥ a)", "relative_intensity": 51, "raman_active": false, "kinetic_energy": "F 82%, Sr 18%", "motion": "stretches Sr–F"}, {"frequency_cm-1": 231, "symmetry": "B2g", "relative_intensity": null, "raman_active": true, "kinetic_energy": "F 99%", "motion": "stretches Sr–F"}, {"frequency_cm-1": 231, "symmetry": "B3g", "relative_intensity": null, "raman_active": true, "kinetic_energy": "F 99%", "motion": "stretches Sr–F"}, {"frequency_cm-1": 237, "symmetry": "Ag", "relative_intensity": null, "raman_active": true, "kinetic_energy": "F 93%", "motion": "stretches Sr–F"}, {"frequency_cm-1": 238, "symmetry": "B1g", "relative_intensity": null, "raman_active": true, "kinetic_energy": "F 90%", "motion": "stretches Sr–F"}, {"frequency_cm-1": 238, "symmetry": "B1u (∥ c)", "relative_intensity": 0, "raman_active": false, "kinetic_energy": "F 92%", "motion": "stretches Sr–F"}, {"frequency_cm-1": 238, "symmetry": "Au", "relative_intensity": null, "raman_active": false, "kinetic_energy": "F 90%", "motion": "stretches Sr–F"}, {"frequency_cm-1": 269, "symmetry": "B1g", "relative_intensity": null, "raman_active": true, "kinetic_energy": "F 99%", "motion": "stretches Sr–F"}, {"frequency_cm-1": 269, "symmetry": "Ag", "relative_intensity": null, "raman_active": true, "kinetic_energy": "F 98%", "motion": "stretches Sr–F"}, {"frequency_cm-1": 269, "symmetry": "B3g", "relative_intensity": null, "raman_active": true, "kinetic_energy": "F 99%", "motion": "stretches Sr–F"}, {"frequency_cm-1": 269, "symmetry": "B2g", "relative_intensity": null, "raman_active": true, "kinetic_energy": "F 99%", "motion": "stretches Sr–F"}, {"frequency_cm-1": 271, "symmetry": "B2u (∥ b)", "relative_intensity": 100, "raman_active": false, "kinetic_energy": "F 75%", "motion": "stretches Sr–F"}, {"frequency_cm-1": 288, "symmetry": "B2g", "relative_intensity": null, "raman_active": true, "kinetic_energy": "F 65%, S 29%", "motion": "stretches Sr–F"}, {"frequency_cm-1": 291, "symmetry": "B1u (∥ c)", "relative_intensity": 10, "raman_active": false, "kinetic_energy": "F 68%, S 26%", "motion": "stretches Sr–F"}, {"frequency_cm-1": 296, "symmetry": "Au", "relative_intensity": null, "raman_active": false, "kinetic_energy": "F 94%", "motion": "stretches Sr–F"}, {"frequency_cm-1": 296, "symmetry": "B3g", "relative_intensity": null, "raman_active": true, "kinetic_energy": "F 94%", "motion": "stretches Sr–F"}, {"frequency_cm-1": 304, "symmetry": "B3u (∥ a)", "relative_intensity": 11, "raman_active": false, "kinetic_energy": "S 90%", "motion": "stretches Sn–S"}, {"frequency_cm-1": 304, "symmetry": "Ag", "relative_intensity": null, "raman_active": true, "kinetic_energy": "S 90%", "motion": "stretches Sn–S"}, {"frequency_cm-1": 312, "symmetry": "B3u (∥ a)", "relative_intensity": 15, "raman_active": false, "kinetic_energy": "S 89%", "motion": "stretches Sn–S"}, {"frequency_cm-1": 312, "symmetry": "Ag", "relative_intensity": null, "raman_active": true, "kinetic_energy": "S 89%", "motion": "stretches Sn–S"}, {"frequency_cm-1": 315, "symmetry": "B1u (∥ c)", "relative_intensity": 12, "raman_active": false, "kinetic_energy": "S 67%, F 23%", "motion": "stretches Sn–S"}, {"frequency_cm-1": 317, "symmetry": "B2g", "relative_intensity": null, "raman_active": true, "kinetic_energy": "S 64%, F 28%", "motion": "stretches Sn–S"}, {"frequency_cm-1": 332, "symmetry": "B1u (∥ c)", "relative_intensity": 3, "raman_active": false, "kinetic_energy": "S 85%", "motion": "stretches Sn–S"}, {"frequency_cm-1": 332, "symmetry": "B2g", "relative_intensity": null, "raman_active": true, "kinetic_energy": "S 84%, Sn 15%", "motion": "stretches Sn–S"}, {"frequency_cm-1": 356, "symmetry": "B3u (∥ a)", "relative_intensity": 1, "raman_active": false, "kinetic_energy": "F 71%, Sr 17%", "motion": "stretches Sr–F"}, {"frequency_cm-1": 363, "symmetry": "B2g", "relative_intensity": null, "raman_active": true, "kinetic_energy": "S 92%", "motion": "stretches Sn–S"}, {"frequency_cm-1": 364, "symmetry": "B1u (∥ c)", "relative_intensity": 2, "raman_active": false, "kinetic_energy": "S 91%", "motion": "stretches Sn–S"}, {"frequency_cm-1": 373, "symmetry": "Ag", "relative_intensity": null, "raman_active": true, "kinetic_energy": "S 95%", "motion": "stretches Sn–S"}, {"frequency_cm-1": 375, "symmetry": "B3u (∥ a)", "relative_intensity": 5, "raman_active": false, "kinetic_energy": "S 84%", "motion": "stretches Sn–S"}, {"frequency_cm-1": 403, "symmetry": "B3g", "relative_intensity": null, "raman_active": true, "kinetic_energy": "S 73%, Sn 24%", "motion": "stretches Sn–S"}, {"frequency_cm-1": 403, "symmetry": "Au", "relative_intensity": null, "raman_active": false, "kinetic_energy": "S 73%, Sn 24%", "motion": "stretches Sn–S"}, {"frequency_cm-1": 421, "symmetry": "B2u (∥ b)", "relative_intensity": 5, "raman_active": false, "kinetic_energy": "S 67%, Sn 23%", "motion": "stretches Sn–S"}, {"frequency_cm-1": 426, "symmetry": "B1g", "relative_intensity": null, "raman_active": true, "kinetic_energy": "S 74%, Sn 26%", "motion": "stretches Sn–S"}]}, "ground_state": {"method": "r²SCAN", "program": "dft", "energy_above_hull_meV_per_atom": 0, "magnetic_order": "none"}, "notes_on_the_results": {"notes": ["The Born charges, as means over directions and each element's atoms, are 2.73 for Sr, 2.87 for Sn, −1.70 for S and −1.62 for F. A line's dipole needn't follow from the mean Born charges, since their principal values run from 2.26 to 3.56 for Sn, from −2.55 to −0.92 for S and from −2.16 to −1.30 for F."]}, "run_times": {"this_property": ["r²SCAN DFPT Γ-point phonons, permittivity and Born charges with their ground state (32 atoms, 24 k-points, further k-points of its own for the field's response): 3.0 min on 16 vCPUs (AMD EPYC)."]}}